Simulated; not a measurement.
{"formula": "ErCoC2", "space_group": "Amm2", "property": "shifts of the vibrations at Γ with pressure", "method": {"name": "harmonic modes at Γ, from force constants by perturbation theory in r²SCAN, in cells with 2% less and more volume, with the shape and atoms relaxed", "program": "Our DFT code, with our own scripts for the modes and their slopes", "known_error": "In our only test on a metal, Sb, the slope was nearly twice the measured one, while in 14 insulators without moments, half of 62 measured slopes, all under 10 cm⁻¹ per GPa, were met within 0.4."}, "notes": ["A Grüneisen parameter is −d ln ν/d ln V, and a slope is that times the frequency over the bulk modulus, both at zero pressure and 0 K.", "In our tests, two codes' Grüneisen parameters differed by up to 0.15 for lines above 170 cm⁻¹, and mostly by up to 0.4 for those from 90 to 150, and none under 90 was compared. For a line near 90 cm⁻¹ that pressure softens fast, they were −5.9 and −4.4.", "In our tests on 20 non-magnetic metals in r²SCAN, 1.5 times the k-points along each axis changed the highest line's Grüneisen parameter by 3% or less in 18, and by 10 and 14% in the other two.", "The k-points can move a metal's low modes far: in our tests a denser mesh raised one by half in one metal, and made a large imaginary one real in another.", "Our tests of these vibrations against measurement had no crystal with a partly filled 4f shell in the core.", "The remaining notes are on the crystal's structure and ground state.", "Er is calculated as trivalent, with its 4f electrons held in the core, so their moment and levels are left out. Its PAW file is pslibrary's, regenerated with an added f projector that was set by agreement with VASP."], "caution": "Some of these results are doubtful; see the notes after them.", "values": {"highest_mode_slope_cm-1_per_GPa": 3.4, "highest_mode_gruneisen_parameter": 0.46, "least_gruneisen_parameter_of_modes_from_50_cm-1": 0.46, "modes": [{"frequency_cm-1": 169, "symmetry": "B1", "allowed_in": "Raman and infrared", "gruneisen_parameter": 2.5, "slope_cm-1_per_GPa": 2.4, "kinetic_energy_and_motion": "Co 61%, Er 32%"}, {"frequency_cm-1": 171, "symmetry": "A1", "allowed_in": "Raman and infrared", "gruneisen_parameter": 2.09, "slope_cm-1_per_GPa": 2.0, "kinetic_energy_and_motion": "Co 56%, Er 33%"}, {"frequency_cm-1": 180, "symmetry": "B2", "allowed_in": "Raman and infrared", "gruneisen_parameter": 1.9, "slope_cm-1_per_GPa": 1.9, "kinetic_energy_and_motion": "Co 54%, Er 33%"}, {"frequency_cm-1": 436, "symmetry": "B1", "allowed_in": "Raman and infrared", "gruneisen_parameter": 0.9, "slope_cm-1_per_GPa": 2.2, "kinetic_energy_and_motion": "C 83%, Co 16%; shifts C₂ groups"}, {"frequency_cm-1": 497, "symmetry": "A2", "allowed_in": "Raman", "gruneisen_parameter": 0.65, "slope_cm-1_per_GPa": 1.8, "kinetic_energy_and_motion": "C 100%; turns C₂ groups"}, {"frequency_cm-1": 529, "symmetry": "A1", "allowed_in": "Raman and infrared", "gruneisen_parameter": 1.9, "slope_cm-1_per_GPa": 5.7, "kinetic_energy_and_motion": "C 79%, Co 20%; shifts C₂ groups"}, {"frequency_cm-1": 563, "symmetry": "B2", "allowed_in": "Raman and infrared", "gruneisen_parameter": 0.97, "slope_cm-1_per_GPa": 3.1, "kinetic_energy_and_motion": "C 81%, Co 19%; shifts C₂ groups"}, {"frequency_cm-1": 646, "symmetry": "B2", "allowed_in": "Raman and infrared", "gruneisen_parameter": 1.35, "slope_cm-1_per_GPa": 4.9, "kinetic_energy_and_motion": "C 96%; turns C₂ groups"}, {"frequency_cm-1": 1330, "symmetry": "A1", "allowed_in": "Raman and infrared", "gruneisen_parameter": 0.46, "slope_cm-1_per_GPa": 3.4, "kinetic_energy_and_motion": "C 99%; stretches C–C"}], "bulk_modulus_GPa": 177, "percent_change_of_axes_for_1_percent_of_volume": {"a": 0.57, "b": 0.2, "c": 0.23}}, "structure": {"cell": {"a": 3.499, "b": 4.456, "c": 5.933}, "sites": [["Er", "2a", 0, 0, 0], ["Co", "2b", 0.5, 0, 0.3842], ["C", "4e", 0.5, 0.1544, 0.693]], "relaxed_in": "r²SCAN", "starting_structure": "a calculated one from the Materials Project"}, "ground_state": {"method": "r²SCAN", "program": "our DFT code", "energy_above_hull_meV_per_atom": 0, "magnetic_order_without_4f_moments": "none"}, "notes_on_the_results": {"notes": ["If it's really a metal, free electrons largely hide the infrared lines.", "A separate calculation of its harmonic spectrum, by frozen waves, found no imaginary mode at its own wavevectors."]}, "run_times": {"this_property": ["Our DFT code, r²SCAN relaxation in a fixed cell, 6 runs (4 atoms, 4,500 k-points): from 8 s (3 steps) to 44 s (5 steps) on 16 vCPUs, summing to 2.1 min.", "Our DFT code, r²SCAN DFPT Γ-point phonons with their ground state, 3 runs (4 atoms, 4,500 k-points): 4.0 to 10 min each on 16 vCPUs, summing to 22 min.", "Together these used 6.4 vCPU-hours."]}}